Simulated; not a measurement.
{"formula": "GaAlP2", "space_group": "R3m", "property": "point defect", "of": {"defect": "C on P's site", "site": ["P", "3a", 0, 0, 0.125]}, "method": {"name": "HSE06 supercell at one k-point, with the atoms held where r²SCAN left them after a search in PBEsol, and corrected for its size", "program": "VASP 6.6.1, with our DFT code for the band gap and the permittivities, and pydefect 0.10.1 for the correction", "known_error": "Only two deep acceptors' levels were checked, which were 0.06 and 0.13 eV deeper than measured."}, "notes": ["Charges from +1 to −1 were calculated, in a supercell of 48 atoms whose images lie 10.2 Å apart. There, at one mean-value k-point, away from Γ, VASP relaxed nine defect structures with PBEsol, and then, with r²SCAN, the best at each charge that the defect held. A relaxation stops, often at its first step in the second functional, once it is predicted to gain under 4 meV more in the first or 8 meV in the second, and that gain is counted. One that runs out of steps may have up to 50 meV left. The size correction (after Kumagai and Oba) uses a static permittivity of 10.4 to 10.5 by axis. Of two sites it is on the one that is lowest at a charge of −1, by 0.30 eV in PBEsol. Its other charges were started only there, and on another site its levels may differ.", "Only the nearest neighbours are listed, so longer bonds may be left out.", "A shallow level's depth isn't the hybrid's own, since the model takes its mass and permittivity from the study in r²SCAN.", "The remaining notes are on the crystal's structure and ground state.", "The gap in r²SCAN is typically 20 to 30% too narrow, by our tests."], "caution": "Some of these results are doubtful; see the notes after them.", "values": {"host_band_gap_eV": 2.26, "stable_charges": [0, -1], "transition_levels": [{"charges": "0/-1", "above_valence_band_eV": 0.07, "below_conduction_band_eV": 2.19, "kind": "shallow acceptor"}]}, "structure": {"cell": {"a": 3.866, "c": 18.936}, "sites": [["Ga", "3a", 0, 0, 0], ["Al", "3a", 0, 0, 0.4997], ["P", "3a", 0, 0, 0.125], ["P", "3a", 0, 0, 0.6249]], "relaxed_in": "r²SCAN", "starting_structure": "a guess, made by putting other elements into another crystal's structure, and relaxing or resizing it with learned potentials"}, "ground_state": {"method": "r²SCAN", "program": "our DFT code", "energy_above_hull_meV_per_atom": 3, "magnetic_order": "none"}, "notes_on_the_results": {"notes": ["VASP then ran HSE06 on two of the defect's structures and on the perfect cell, with the atoms held. Those are the states that were stable in r²SCAN or might become so, and the hybrid hasn't tested any other charge. The valence-band top is the perfect cell's highest level, moved by r²SCAN's step from its k-point to the true top, and the gap of 2.3 eV is HSE06's by our DFT code.", "As the Fermi level rises through the gap, the defect's charge goes from 0 to −1. (0/−1) is shallow: no deeper state of its hole was found, and a hydrogen-like model with a calculated band mass of 0.55 free-electron masses binds it by roughly 0.069 eV. No positive state was found to be stable in the gap.", "Counting from the valence-band top, the study from r²SCAN's energies, in the same gap, has (0/−1) shallow, about 0.069 eV from the valence-band top by a hydrogen-like model.", "At a charge of −1, it has 3 Al at 2.01 Å and 1 Ga at 2.04 Å, where P had 1 Ga at 2.37 Å and 3 Al at 2.37 Å.", "In HSE06 some of the charge is in a band at a charge of 0, so that state is left out.", "These further numbers aren't settled. A state at a charge of 0 isn't counted, since some of the charge is in a band. If it is counted, then by HSE06's own states, at 0 and −1, (0/−1) lies 0.29 eV above the valence-band top. The energy of so spread a hole depends on the cell. At its one k-point, the perfect crystal's highest filled level lies 0.10 eV below the valence-band top, and the hole gains up to 0.13 eV by exchange with itself."]}, "run_times": {"this_property": ["Our DFT code, r²SCAN single point (4 atoms, 108 k-points): 4 s on 4 vCPUs (AMD EPYC).", "Our DFT code, HSE06 single point with band energies (4 atoms, 108 k-points, bands at 1 k-point): 13 s on 16 vCPUs (AMD EPYC).", "Our DFT code, r²SCAN single point with band energies (4 atoms, 256 k-points, bands at 4 k-points): 3 s on 4 vCPUs (AMD EPYC).", "Our DFT code, r²SCAN DFPT Γ-point phonons, permittivity and Born charges with their ground state (4 atoms, 196 k-points, further k-points of its own for the field's response): 23 s on 4 vCPUs (AMD EPYC).", "pydefect, finite-size charge corrections, 9 runs: 1 to 3 s each on 4 vCPUs, summing to 17 s.", "Its runs, timed or not, include those on the perfect crystal, and the semilocal search for the defect's structures."]}}